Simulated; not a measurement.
{"formula": "Ca6Au2Ga", "space_group": "Fmmm", "property": "Mössbauer parameters", "of": {"nucleus": "197Au"}, "method": {"name": "r²SCAN", "program": "dft", "known_error": "Those of linear gold(I) were 11 to 38% too small, and those of square-planar gold(III) up to 1.9 mm/s off, most of all where the measured one is near zero."}, "notes": ["Spin–orbit coupling is left out, which can move the gradients at and beside Au. In our tests it moved some heavy elements' by next to nothing, and Bi's in Bi₂Se₃ by over half.", "The line was fitted to shifts from −1.47 to +2.45 mm/s, so one outside that range may be further off."], "structure": {"cell": {"a": 5.192, "b": 13.251, "c": 15.605}, "sites": [["Ca", "8h", 0, 0.3667, 0], ["Ca", "16m", 0, 0.129, 0.1693], ["Au", "8i", 0, 0, 0.3397], ["Ga", "4a", 0, 0, 0]], "relaxed_in": "r²SCAN", "starting_structure": "a calculated one from the Alexandria database"}, "values": {"sites": {"Au": {"isomer_shift_mm_per_s": null, "quadrupole_splitting_mm_per_s": -0.52, "Vzz_1e21_V_per_m2": -4.85, "asymmetry": 0.07, "Vzz_axis": "along b"}}}, "ground_state": {"method": "r²SCAN", "program": "dft", "energy_above_hull_meV_per_atom": 54, "magnetic_order": "none"}, "notes_on_the_results": {"notes": ["The parameters are for atoms at rest. Velocities are for the γ ray of 77.3 keV. The splitting has the sign of eQVzz, for the ground level's tabulated quadrupole moment Q of +547 mb (Stone, IAEA, INDC(NDS)-0833, 2021).", "At Au the isomer shift comes out as +6.77 mm/s.", "By Löwdin's projections in the DFT code, Au's d orbitals hold 9.68 electrons, and dxy + dx²−y² − (dxz + dyz)/2 − dz² is 0.00, with z along the axis of Vzz. These counts move charge from anions to cations, so they compare only between sites with like neighbours, and to about 0.03 electron. A positive imbalance makes Vzz more positive, but uneven p orbitals, which aren't counted, often outweigh it.", "The isomer shift is against a source in Pt, from the density at the nucleus by a straight line that is fitted to the measured shifts of 12 sites. It misses those by nearly a fifth of their range, so the shift isn't given as a value."]}, "run_times": {"this_property": ["r²SCAN single point with electric field gradients (9 atoms, 1,536 k-points): 5.4 min on 4 vCPUs (Intel Xeon).", "r²SCAN single point with electric field gradients on a coarser k-mesh as a check (9 atoms, 768 k-points): 37 s on 4 vCPUs (Intel Xeon).", "r²SCAN single point (9 atoms, 320 k-points): 37 s on 4 vCPUs (Intel Xeon).", "Together these used 27 vCPU-minutes."]}}